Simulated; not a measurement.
{"material": "amorphous Fe₆₄Co₁₈B₁₀P₈", "nominal_atomic_percent": {"B": 10.0, "Co": 18.0, "Fe": 64.0, "P": 8.0}, "how_its_cells_were_made": "The learned potential PET-OMat-S 1.0 cooled 4 melts of about 100 atoms (starting temperature 2500 to 2800 K) at 68 to 78 K/ps, with its pressure corrected to DFT's, to 45% of their starting temperature, and then to 300 K in a few ps. VASP, in r²SCAN at one k-point, with collinear spin from a ferromagnetic start, then relaxed each glass's atoms and volume at 0 K. So fast a quench leaves more disorder than a real glass has, and the composition may really crystallise or unmix.", "cell": "Number 3 of 4. One cell's values scatter about the glass's.", "atoms_in_the_cell": {"B": 10, "Co": 18, "Fe": 64, "P": 8}, "structure": {"method": "A learned potential's quench, relaxed in r²SCAN by VASP.", "cubic_cell_side_angstrom": 10.352, "positions_angstrom": {"B": [[2.09, 6.5, 9.47], [4.15, 4.11, 0.02], [1.32, 2.43, 0.38], [7.42, 9.2, 8.83], [4.78, 1.43, 2.38], [6.43, 1.2, 1.79], [2.21, 1.75, 7.87], [10.12, 7.52, 7.24], [5.77, 1.66, 8.65], [6.48, 8.28, 2.52]], "Co": [[6.85, 7.94, 7.16], [6.8, 5.86, 9.07], [5.77, 3.27, 2.59], [2.31, 2.25, 3.61], [8.24, 4.33, 2.56], [0.9, 3.18, 8.7], [1.33, 0.11, 3.71], [7.44, 10.19, 5.62], [4.62, 2.23, 4.59], [4.26, 0.4, 9.48], [8.62, 2.02, 5.95], [3.08, 2.49, 9.62], [9.32, 9.89, 9.7], [4.12, 1.94, 7.34], [2.95, 0.82, 1.31], [6.06, 6.98, 1.04], [6.82, 0.48, 10.05], [9.06, 8.18, 5.36]], "Fe": [[1.31, 8.64, 6.38], [2.65, 5.78, 6.05], [4.63, 6.29, 4.76], [2.6, 0.8, 5.76], [0.37, 0.89, 7.52], [5.26, 2.21, 0.35], [10.13, 8.27, 0.99], [7.32, 2.96, 9.17], [2.43, 8.96, 2.14], [7.94, 0.85, 8.03], [4.62, 8.04, 3.22], [1.95, 6.81, 1.21], [7.78, 2.65, 1.1], [2.99, 7.43, 7.89], [10.06, 4.24, 6.44], [0.81, 8.41, 8.89], [0.53, 0.21, 1.46], [10.33, 5.96, 2.52], [1.49, 0.61, 9.59], [2.85, 8.89, 10.06], [6.32, 2.06, 6.55], [5.24, 3.85, 8.6], [5.14, 9.78, 1.3], [4.15, 6.11, 9.81], [2.07, 4.55, 0.18], [4.71, 4.15, 6.22], [9.21, 10.21, 3.64], [8.68, 5.82, 4.43], [8.45, 7.97, 2.8], [3.0, 4.65, 8.23], [9.06, 9.17, 7.48], [0.95, 4.34, 4.37], [7.62, 1.82, 3.58], [3.84, 0.08, 3.64], [10.07, 2.17, 2.54], [3.61, 4.26, 4.04], [8.98, 4.7, 9.07], [7.39, 4.18, 7.02], [2.87, 9.92, 7.81], [0.45, 8.15, 3.49], [6.64, 3.81, 4.68], [6.78, 8.02, 4.63], [9.64, 1.82, 10.15], [4.17, 5.46, 1.92], [8.38, 0.31, 1.57], [5.74, 10.07, 7.65], [4.24, 8.62, 6.15], [8.59, 6.26, 6.95], [5.45, 8.32, 9.27], [8.32, 6.09, 0.96], [0.8, 5.89, 7.87], [2.4, 6.51, 3.64], [6.36, 10.14, 3.42], [6.44, 5.87, 3.13], [7.55, 8.64, 0.57], [0.41, 1.95, 4.94], [8.69, 7.4, 9.1], [5.07, 6.27, 7.47], [3.46, 3.08, 1.72], [10.13, 3.98, 0.91], [2.25, 3.27, 6.22], [0.42, 6.49, 5.39], [0.16, 6.11, 10.18], [6.22, 4.56, 0.61]], "P": [[2.64, 8.63, 4.49], [9.11, 3.49, 4.39], [9.87, 10.28, 5.71], [6.64, 5.94, 5.69], [1.91, 4.62, 2.39], [9.25, 2.71, 7.94], [4.04, 7.68, 1.1], [5.22, 0.26, 5.51]]}}, "density": {"method": "The volume that VASP's r²SCAN gave after the learned potential's quench.", "known_error": "Against 31 measured amorphous metals it was 3% high on average, and its root-mean-square error in a change was 9%.", "g_per_cm3": 7.47}}